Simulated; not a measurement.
{"formula": "CaCuAg", "space_group": "P-6m2", "property": "plasma frequency and Fermi velocity", "method": {"name": "r²SCAN", "program": "The DFT code and BoltzTraP2 26.3.1", "known_error": "In our tests on 28 metals, its plasma frequencies missed the measured ones by 13% in the median and were mostly too high, most of all in the magnets Fe and FeSn, at 1.7 and 2.6 times the measured."}, "notes": ["BoltzTraP2 interpolated the bands from 624 irreducible k-points. The sums over the Fermi surface are at 300 K, without spin–orbit coupling. The plasma frequency is Drude's, unscreened. All electrons are taken to have one mean free path λ, which isn't calculated. Correlations that make electrons heavier are left out."], "values": {"plasma_frequency_eV": 6.02, "rms_fermi_velocity_1e5_m_per_s": 9.06, "resistivity_times_mean_free_path_1e-16_ohm_m2": 12.6, "lowest_plasma_frequency_eV": 4.96, "highest_plasma_frequency_eV": 6.49, "resistivity_times_mean_free_path_along_best_axis_1e-16_ohm_m2": 11.0, "resistivity_times_mean_free_path_along_worst_axis_1e-16_ohm_m2": 18.0}, "structure": {"cell": {"a": 4.441, "c": 3.76}, "sites": [["Ca", "1a", 0, 0, 0], ["Cu", "1d", "1/3", "2/3", 0.5], ["Ag", "1f", "2/3", "1/3", 0.5]], "relaxed_in": "r²SCAN", "starting_structure": "a calculated one from the Alexandria database"}, "ground_state": {"method": "r²SCAN", "program": "dft", "energy_above_hull_meV_per_atom": 88, "magnetic_order": "none"}, "notes_on_the_results": {"notes": ["The plasma frequency is 6.49 eV in the ab plane and 4.96 along c, with a root mean square of 6.02. On their own k-mesh, these sums have 0.36 states per eV and atom at the Fermi level.", "The resistivity times λ is 11.0 × 10⁻¹⁶ Ω m² in the ab plane and 18.0 along c, with a harmonic mean of 12.6."]}, "run_times": {"this_property": ["r²SCAN single point with band energies, 5 runs (3 atoms, 891 k-points): from 18 s (bands at 320 k-points) to 43 s (bands at 624 k-points) on 4 vCPUs (Intel Xeon), summing to 2.1 min.", "BoltzTraP2, band interpolation and Boltzmann transport, 3 runs (3 atoms, 3 bands): from 9 s (112 irreducible k-points) to 9 s (624 irreducible k-points) on 4 vCPUs (Intel Xeon), summing to 27 s.", "Together these used 10 vCPU-minutes."]}}